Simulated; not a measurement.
{"formula": "MnTaTe2", "space_group": "Cmce", "property": "relaxed structure and formation energy", "method": {"name": "r²SCAN+rVV10", "program": "dft", "known_error": "On layered crystals in our tests, it missed measured formation enthalpies by 0.08 eV per atom and volumes by 1.9% on average. Its competing phases and elements may have used any of our builds. Put on one zero, their energies agreed within 0.13 meV per atom in nine of ten, but about one magnetic run in fifty ended in another state."}, "notes": ["A learned potential took the relaxation's first steps, and DFT finished it. No distortion of lower symmetry was looked for, except any that an order of spins or orbitals brings, so the crystal may be unstable against one.", "The values with spin–orbit coupling rest on a further run, with no atom moved and the spins started along c. All the others leave it out.", "The hull is built from a list of measured and predicted phases of these elements, in the same method. Most of those were relaxed by a learned potential and then loosely by DFT, which in a few left the potential's cell as it was.", "In our tests the cohesive energies of 22 transition metals missed by 0.4 eV per atom on average, and a compound carries its elements' errors in proportion.", "The states at the Fermi level are averaged over about 0.1 eV.", "A label such as Te1 counts that element's sites, in the structure's order.", "The formation energy is relative to antiferromagnetic δ-Mn (lower in r²SCAN+rVV10 than its usual form), bcc Ta and trigonal Te.", "r²SCAN+rVV10 can give a metal moments that are too large, or that the real one lacks, and can choose the wrong order."], "caution": "Some of these results are doubtful; see the notes after them.", "values": {"formation_energy_eV_per_atom": -0.33, "energy_above_hull_meV_per_atom": 145, "cohesive_energy_eV_per_atom": 4.53, "band_gap_eV": 0.0, "states_at_fermi_level_per_eV_per_atom": 0.32, "unenhanced_sommerfeld_coefficient_mJ_per_K2_per_mol_of_atoms": 0.75, "density_g_per_cm3": 8.44, "volume_Å3_per_atom": 24.15, "magnetic_order": "antiferromagnetic", "kind_of_order_is_decided_in_this_method": false, "net_moment_μB_per_formula_unit": 0.0, "formation_energy_with_spin_orbit_eV_per_atom": -0.323, "band_gap_with_spin_orbit_eV": 0.0, "states_at_fermi_level_with_spin_orbit_per_eV_per_atom": 0.3, "dimensions_of_bonding": 2, "is_polar": false, "nearest_neighbours_Å": {"Mn–Te": 2.6, "Mn–Ta": 2.67}, "neighbours": {"Mn": "4 Te (2 at 2.60, 1 at 2.68 and 1 at 2.69 Å), 4 Ta (2 at 2.67 and 2 at 3.03 Å) and 1 Mn at 2.74 Å [MnTe₄ tetrahedron, angles 96 to 119°]", "Ta": "4 Mn (2 at 2.67 and 2 at 3.03 Å), 6 Te (2 at 2.85, 2 at 2.91 and 2 at 3.25 Å) and 3 Ta (2 at 3.18 and 1 at 3.67 Å) [TaTe₆ octahedron, uneven bonds, angles 79 to 104°]", "Te1": "2 Mn at 2.60 Å (112° apart) and 2 Ta at 2.91 Å", "Te2": "2 Mn at 2.68 and 2.69 Å and 4 Ta (2 at 2.85 and 2 at 3.25 Å)"}, "lowest_mixture_of_other_formulas": [{"formula": "MnTe", "space_group": "P4/nmm", "share_of_atoms": 0.417, "formation_energy_eV_per_atom": -0.568, "structure_is_from": "our own calculations"}, {"formula": "MnTa4Te4", "space_group": "Pbam", "share_of_atoms": 0.375, "formation_energy_eV_per_atom": -0.404, "structure_is_by_analogy": true}, {"formula": "Ta2Te3", "space_group": "C2/m", "share_of_atoms": 0.208, "formation_energy_eV_per_atom": -0.417, "structure_is_from": "the Materials Project"}], "energy_above_that_mixture_meV_per_atom": 145}, "structure": {"cell": {"a": 8.261, "b": 14.883, "c": 6.285}, "sites": [["Mn", "8f", 0, 0.0665, 0.1503], ["Ta", "8d", 0.2777, 0, 0], ["Te", "8e", 0.25, 0.1638, 0.25], ["Te", "8f", 0, 0.1073, 0.7347]], "relaxed_in": "r²SCAN+rVV10", "before_relaxation": {"source": "a calculated one from the Alexandria database", "space_group": "P2_1/c", "cell": {"a": 8.635, "b": 6.301, "c": 7.987, "beta": 114.62}, "sites": [["Mn", "4e", 0.0921, 0.145, 0.0519], ["Ta", "4e", 0.018, 0.5307, 0.8211], ["Te", "4e", 0.2265, 0.7461, 0.6514], ["Te", "4e", 0.2946, 0.2412, 0.8968]]}}, "notes_on_the_results": {"notes": ["The crystal's relaxation began in space group P2_1/c with 16 atoms in the primitive cell, and ended within 0.03 Å of the higher symmetry of space group Cmce.", "Through its 4 Te, Mn shares faces with 2 Ta, edges with 1 Mn and 2 Ta, and corners with 2 Mn (Mn–Te–Mn 112°) and 2 Ta. Through its 6 Te, Ta shares faces with 2 Mn and 2 Ta, edges with 2 Mn and 2 Ta, and corners with 2 Mn and 4 Ta (Ta–Te–Ta 116°).", "The strongest bonds, judged by their lengths, form layers, and the shortest contact between those is Te–Te at 3.99 Å.", "The MnTe in the mixture lies 12 meV per atom below its usual form, which is in space group P6_3/mmc (COD 1537607).", "Another structure of this formula, one built by analogy with a form of TaNiTe₂, in space group Pmna, lies 1 meV per atom below the crystal, which counts as a tie, and has nearly the same volume.", "The magnetic order is undecided, since the lowest states are too close to rank with confidence."]}, "run_times": {"relaxation_and_ground_state": ["The learned potential PET-OMat, first guess at the structure, which DFT may not use (16 atoms): 10 s on 4 vCPUs (AMD EPYC).", "r²SCAN+rVV10 single point (16 atoms, 24 k-points, spin-polarised): 2.9 min on 4 vCPUs (Intel Xeon).", "r²SCAN+rVV10 single point (16 atoms, 120 k-points, spin-polarised, light settings): 76 s on 16 vCPUs (Intel Xeon).", "r²SCAN+rVV10 relaxation, 7 runs (spin-polarised): from 36 s (32 atoms, 60 k-points, 5 steps) to 2.6 min (16 atoms, 96 k-points, 12 steps) on 16 vCPUs, summing to 7.9 min.", "r²SCAN+rVV10 single point, 16 runs (spin-polarised, light settings): from 13 s (16 atoms, 120 k-points) to 2.8 min (32 atoms, 60 k-points) on 16 vCPUs, summing to 11 min.", "r²SCAN+rVV10 single point with band energies (32 atoms, 120 k-points, bands at 84 k-points, spin-polarised): 80 s on 16 vCPUs (AMD EPYC).", "r²SCAN+rVV10 single point with density of states (32 atoms, 30 k-points, 240-point k-mesh for the density of states, spin-polarised): 64 s on 16 vCPUs (Intel Xeon).", "r²SCAN+rVV10+SOC single point with density of states (32 atoms, 30 k-points, 240-point k-mesh for the density of states): 5.5 min on 16 vCPUs (Intel Xeon).", "Together these used 7.8 vCPU-hours."]}}